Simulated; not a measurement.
{"formula": "NaLaI4", "space_group": "P2/m", "property": "refractive index and optical absorption", "method": {"name": "r²SCAN+rVV10 by independent particles, moved to HSE06's gap, without excitons, local fields, phonons or spin–orbit coupling", "program": "dft", "known_error": "In our tests on 54 crystals with direct gaps over 1.2 eV, it missed the refractive index measured below the gap by 3% on average, while Abbe numbers were about a quarter too high, and absorption near the edge was often only half the measured."}, "notes": ["Local fields would lower the index and the absorption most for light polarised perpendicular to its layers. In our tests on four layered semiconductors, that index less the one within the layers was 0.2 to 0.6 too high, so a large birefringence may be half the real one, and a small one many times too small or of the wrong sign. If p, d or f levels of I form a band edge, spin–orbit coupling mixes them, which can brighten a weak or forbidden transition, though not one that parity forbids, and can shrink the spread between polarisations. r²SCAN+rVV10 misplaces the f levels of La, so the transitions from or to them are unreliable.", "The onsets share the error of HSE06's gap. In our tests on 150 semiconductors to which it gave 1 to 4 eV, HSE06 missed the measured gap by 0.3 eV on average, and was up to about 1 eV too narrow in ionic ones.", "The remaining notes are on the crystal's structure and ground state.", "The gap of a halide in r²SCAN+rVV10 is typically 25 to 35% too narrow, by our tests.", "With spin–orbit coupling a gap in r²SCAN+rVV10 is usually too narrow, so it needn't be nearer the real one than the gap without."], "caution": "Some of these results are doubtful; see the notes after them.", "structure": {"cell": {"a": 6.967, "b": 4.631, "c": 7.802, "beta": 91.31}, "sites": [["Na", "1a", 0, 0, 0], ["La", "1f", 0, 0.5, 0.5], ["I", "2m", 0.2633, 0, 0.6658], ["I", "2n", 0.2514, 0.5, 0.1735]], "relaxed_in": "r²SCAN+rVV10", "starting_structure": "a calculated one from the Alexandria database"}, "values": {"refractive_index_at_long_wavelengths": 2.01, "electronic_permittivity": 4.02, "refractive_index_at_589_nm": 2.09, "refractive_index_at_589_nm_by_polarisation": {"at 34° from a": 2.05, "along b": 2.09, "at 32° from c": 2.13}, "birefringence_at_long_wavelengths": 0.069, "birefringence_at_589_nm": 0.085, "abbe_number": 16, "onset_of_direct_absorption_at_1_per_μm_eV": 3.64, "onset_above_band_gap_eV": 0.31, "onset_of_direct_absorption_at_10_per_μm_eV": 4.14, "direct_absorption_at_589_nm_per_μm": 0, "efficiency_of_an_ideal_solar_cell_0.5_μm_thick_by_direct_absorption_percent": 0.9}, "ground_state": {"method": "r²SCAN+rVV10", "program": "dft", "energy_above_hull_meV_per_atom": 57, "magnetic_order": "none"}, "notes_on_the_results": {"notes": ["Every transition is moved up by 0.47 eV, which makes the least direct gap 3.33 eV, as in HSE06. That is also its band gap.", "The transition across r²SCAN+rVV10's least direct gap, at Γ, is weak: its Kane energy 2|p|²/m is 0.07 eV, as a mean over polarisations. The first transition at that point whose mean Kane energy is 1 eV or more lies 1.21 eV higher.", "Direct absorption that is under 1 per μm, but can still matter in a thick piece, begins at the least direct gap of 3.33 eV.", "Some polarisation reaches 1 per μm at 3.52 eV, and at 3.94 eV all of them do, a spread of 0.42 eV. The first polarisation lies at 18° from a and the last at 35° from c, 72° apart.", "Up to 10 eV, the mean ε₂, smoothed by 0.1 eV, has peaks of 5.7 at 4.9 eV and 6.4 at 7.0 eV.", "Spin–orbit coupling, which is left out, narrows the least direct gap by 0.29 eV, and may move the onsets by as much."]}, "run_times": {"this_property": ["HSE06 single point with band energies (6 atoms, 48 k-points, bands at 5 k-points): 20 s on 16 vCPUs (Intel Xeon).", "r²SCAN+rVV10 single point with independent-particle optics (6 atoms, 72 k-points, 36-point k-mesh for the optics, 99 bands, k·p interpolation between the k-points): 74 s on 4 vCPUs (Intel Xeon).", "r²SCAN+rVV10 single point with independent-particle optics (6 atoms, 72 k-points, 1 k-point for the optics, 29 empty bands): 42 s on 4 vCPUs (Intel Xeon).", "Together these used 13 vCPU-minutes."]}}